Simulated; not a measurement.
{"formula": "FeRh4Ga5", "space_group": "P4/mmm", "property": "magnetic ground state among collinear orders", "method": {"name": "r²SCAN", "program": "dft", "known_error": "On metals of V to Ni other than oxides and halides in our tests, it told rightly whether a magnet has a net moment or is an antiferromagnet in 82 of 96, made strong magnets' net moments 14% too large on average, and gave moments to 13 of 22 that have no magnetic order. Its competing phases and elements may have used any of our builds. Put on one zero, their energies agreed within 0.13 meV per atom in nine of ten, but about one magnetic run in fifty ended in another state."}, "notes": ["The moments are spins alone, and a site's is that within a sphere whose radius is about 0.4 of its atom's shortest bond.", "r²SCAN puts the magnetic metals Cr, Fe and Co too low in energy beside many of their compounds, so one that has been made can seem unstable, most of all where that element is among its competing phases.", "Plain r²SCAN's moments in the antiferromagnetic metals that we tested were about right where the measured ones are large, but 1 to 2 μB too high where those are about 2 μB or less. Plain r²SCAN also gives moments, small or large, to many metals that have no magnetic order."], "caution": "Some of these results are doubtful; see the notes after them.", "structure": {"cell": {"a": 2.973, "c": 15.145}, "sites": [["Fe", "1a", 0, 0, 0], ["Rh", "2g", 0, 0, 0.1999], ["Rh", "2g", 0, 0, 0.4003], ["Ga", "1d", 0.5, 0.5, 0.5], ["Ga", "2h", 0.5, 0.5, 0.097], ["Ga", "2h", 0.5, 0.5, 0.2985]], "relaxed_in": "r²SCAN", "starting_structure": "a calculated one from the Alexandria database"}, "values": {"magnetic_order": "antiferromagnetic", "kind_of_order_is_decided_in_this_method": true, "net_moment_μB_per_formula_unit": 0.0, "site_moments_μB": {"Fe": [2.43, -2.43]}, "list_of_orders": [{"order": "spins opposed in half of the Fe–Fe pairs at 2.96 Å, all at 4.19 Å and half at 15.32 Å", "energy_meV_per_magnetic_atom": -63}, {"order": "the ground state's order (spins opposed in half of the Fe–Fe pairs at 2.96 Å, all at 4.19 Å and none at 15.32 Å)", "energy_meV_per_magnetic_atom": -53}, {"order": "spins opposed in half of the Fe–Fe pairs at 2.96 Å, all at 4.19 Å and all at 15.32 Å", "energy_meV_per_magnetic_atom": -52}, {"order": "spins opposed in 1/4 of the Fe–Fe pairs at 2.96 Å, half at 4.19 Å and all at 15.32 Å", "energy_meV_per_magnetic_atom": -22}, {"order": "spins opposed in all of the Fe–Fe pairs at 2.96 Å, none at 4.19 Å and none at 15.32 Å", "energy_meV_per_magnetic_atom": -9.2}, {"order": "parallel spins", "energy_meV_per_magnetic_atom": 0}]}, "ground_state": {"method": "r²SCAN", "program": "dft", "energy_above_hull_meV_per_atom": 44}, "notes_on_the_results": {"notes": ["By their coarse meshes of k-points, the list's energies can be several meV off.", "Spins are opposed in half of the Fe–Fe pairs at 2.97 Å and in all at 4.20 Å. The spins form alternating (100) layers, 3.0 Å apart.", "This is the lowest state found from ten collinear starts. The list's distances and energies, per Fe, are from rougher runs with fewer k-points, on the structure relaxed from parallel spins. With the two compared states relaxed and with the full k-points, this state lies 78 meV per Fe below parallel spins. The order that is lowest in the list ends 0.2 meV per Fe above this one. The list leaves out further states, from −10.2 up.", "In its magnetic order, a distortion strains the crystal by up to 0.4%, which is averaged out in the structure that is given."]}}